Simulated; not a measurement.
{"formula": "Cu3NiCr8S16", "space_group": "R3m", "property": "magnetic moments under pressure", "method": {"name": "r²SCAN, from cells of slightly less and more volume with the shape and atoms relaxed, at 0 K", "program": "dft", "known_error": "In our tests of r²SCAN on three strongly magnetic metals, the net moment's fall with pressure was within 12% of the measured one in two of them, but three times too small in YFe₂, and in 29 crystals whose d ln m/d ln V was 1 or more, another meta-GGA found no magnetic order in half, and typically differed by a factor of two in the rest."}, "notes": ["The remaining notes are on the crystal's structure and ground state.", "Without a U, r²SCAN can turn an insulating sulfide or selenide with moments into a metal, as r²SCAN did GaV₄S₈ in our tests, though most such metals had no gap in HSE06 either.", "r²SCAN can give a metal moments that are too large, or that the real one lacks, and can choose the wrong order."], "values": {"log_moment_slope_with_log_volume": 0.64, "hydrostatic_bulk_modulus_GPa": 95.7}, "structure": {"cell": {"a": 6.949, "c": 34.074}, "sites": [["Cu", "3a", 0, 0, 0], ["Cu", "3a", 0, 0, 0.125], ["Cu", "3a", 0, 0, 0.4999], ["Ni", "3a", 0, 0, 0.625], ["Cr", "3a", 0, 0, 0.313], ["Cr", "3a", 0, 0, 0.8125], ["Cr", "9b", 0.1661, 0.8339, 0.3957], ["Cr", "9b", 0.1658, 0.8342, 0.8957], ["S", "3a", 0, 0, 0.1913], ["S", "3a", 0, 0, 0.4337], ["S", "3a", 0, 0, 0.6902], ["S", "3a", 0, 0, 0.9338], ["S", "9b", 0.1568, 0.8432, 0.7694], ["S", "9b", 0.1587, 0.8413, 0.2699], ["S", "9b", 0.1765, 0.8235, 0.5221], ["S", "9b", 0.1766, 0.8234, 0.0219]], "relaxed_in": "r²SCAN", "starting_structure": "a calculated one from the Materials Project"}, "ground_state": {"method": "r²SCAN", "program": "dft", "energy_above_hull_meV_per_atom": 2, "magnetic_order": "ferrimagnetic"}, "notes_on_the_results": {"notes": ["With 2% less and more volume (steps of 0.02 in ln V), and the shape and atoms relaxed, in the same magnetic order, the pressure changes by +2.00 and −1.83 GPa, which is a bulk modulus of 95.7 GPa. Each 1% of volume changes a by 0.33% and c by 0.34%.", "The integral of the spin density's size, which is 1.04 μB per atom, changes by −1.28% when squeezed and by +1.29% when stretched, so d ln m/d ln V is 0.64. The net moment changes by +0.007 and −0.011 μB per formula unit."]}, "run_times": {"this_property": ["r²SCAN relaxation in a fixed cell, 5 runs (28 atoms, 196 k-points, spin-polarised): from 1.8 min (3 steps) to 3.5 min (5 steps) on 16 vCPUs (AMD EPYC), summing to 13 min."]}}